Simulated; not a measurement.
{"formula": "Cs2GeS4", "space_group": "C2/m", "property": "orbital make-up of the electronic states", "method": {"name": "r²SCAN+rVV10, with Löwdin's projections of the states", "program": "our DFT code", "known_error": "In our tests on 61 crystals, our DFT code and VASP agreed within 0.05 eV on a centre and 1 point on a share nine times in ten, but another choice of orbitals often changes a share by 10 to 60% of itself, and typically moves a centre by 0.1 eV, or by 0.3 for an early metal's d and 0.7 for a metal's p."}, "notes": ["Our DFT code projects the states on free atoms' orbitals, made orthogonal by Löwdin's method, and our own script averages over energy, so counts and shares are approximate.", "A shell's centre is the mean energy of the middle 80% of its filled states, over all its element's atoms, and its marks are the means around their 10% and 90% points. Its count includes its share of the bonds, so a formally empty shell has one too.", "Energies are from the valence-band top, and states are counted down to −17 eV. A shell may have gaps between its marks, so its centre is a mean and needn't be a level. Weight in a distant band can pull a mark far out, and the centre too.", "The shares of the highest filled and the lowest empty state are means over any states that are degenerate with them. Those within 0.3 eV can differ, since a flatter band nearby can outweigh that state.", "The rest of the states lies in shells that aren't named, such as most elements' outer s, or in no orbital, as between the atoms. Most metals' empty p shells aren't projected on, so their neighbours' counts and shares take in part of that weight.", "The empty d shell of Cs isn't projected on, so the other atoms' shares take in part of that weight.", "These states are calculated without spin–orbit coupling, which would split Cs 5p.", "The remaining notes are on the crystal's structure and ground state.", "The gap in r²SCAN+rVV10 is typically 20 to 30% too narrow, by our tests."], "caution": "The crystal's structure or ground state is in some doubt; see the notes after the results.", "structure": {"cell": {"a": 14.688, "b": 7.335, "c": 9.768, "beta": 122.42}, "sites": [["Cs", "4i", 0.0841, 0, 0.3493], ["Cs", "4i", 0.336, 0, 0.2122], ["Ge", "4i", 0.3427, 0, 0.7968], ["S", "4i", 0.1858, 0, 0.765], ["S", "4i", 0.3744, 0, 0.6067], ["S", "8j", 0.0795, 0.2559, 0.0306]], "relaxed_in": "r²SCAN+rVV10", "starting_structure": "a measured one from the Crystallography Open Database"}, "values": {"filled_shells": {"Cs 5p": {"electrons_per_atom": 6.0, "centre_eV": -7.6, "lower_mark_eV": -7.8, "upper_mark_eV": -7.2}, "Ge 4s": {"electrons_per_atom": 1.2, "centre_eV": -9.79, "lower_mark_eV": -14.0, "upper_mark_eV": -5.6}, "Ge 4p": {"electrons_per_atom": 2.2, "centre_eV": null, "lower_mark_eV": null, "upper_mark_eV": -1.9}, "S 3p": {"electrons_per_atom": 4.7, "centre_eV": -2.09, "lower_mark_eV": -6.0, "upper_mark_eV": -0.5}}, "shares_within_0.3_eV_of_the_valence_band_top_percent": {"S 3p": 96, "Ge 4p": 1, "the rest": 4}, "shares_within_0.3_eV_of_the_conduction_band_bottom_percent": {"S 3p": 53, "Ge 4s": 14, "Ge 4p": 7, "the rest": 26}, "shares_of_the_highest_filled_state_percent": {"S 3p": 96, "the rest": 3}, "shares_of_the_lowest_empty_state_percent": {"S 3p": 44, "Ge 4s": 21, "Ge 4p": 12, "the rest": 23}}, "ground_state": {"method": "r²SCAN+rVV10", "program": "our DFT code", "energy_above_hull_meV_per_atom": 0, "magnetic_order": "none"}, "notes_on_the_results": {"notes": ["Part of Ge 4p lies far down, among the s bands, which pull its lower mark down to −12.4 eV, and can pull its centre too, which comes out at −6.01 eV, so neither is given as a value.", "The highest energy at which Cs 5p holds most of the states is −7.07 eV, and the next band begins 0.55 eV above that.", "The remaining notes are on the crystal's structure and ground state.", "Learned potentials relaxed some other structures of this formula and put them higher, and DFT didn't calculate them, so one may still be lower."]}, "run_times": {"this_property": ["Our DFT code, r²SCAN+rVV10 single point with density of states (14 atoms, 5×5×5 k-mesh, 10×10×10 k-mesh for the density of states): 54 s on 16 vCPUs (AMD EPYC)."]}}